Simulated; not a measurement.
{"formula": "Cs2SrSnO4", "space_group": "I-4", "property": "spin–orbit splittings at the band edges", "method": {"name": "r²SCAN with spin–orbit coupling", "program": "dft", "known_error": "In our tests on 11 semiconductors with no atom heavier than tellurium, r²SCAN's split-off energies were typically 5% under the measured ones (in Carrier and Wei, arXiv:cond-mat/0403409), while its gaps are usually too narrow, and its spin splittings have had only one test against measurement (Sakano et al., arXiv:1205.3005)."}, "notes": ["The bands, and so the gap, were made self-consistent with spin–orbit coupling, with no atom moved.", "The remaining notes are on the crystal's structure and ground state.", "The gap in r²SCAN is typically 20 to 30% too narrow, by our tests."], "structure": {"cell": {"a": 6.505, "c": 8.893}, "sites": [["Cs", "2a", 0, 0, 0], ["Cs", "2c", 0, 0.5, 0.25], ["Sr", "2b", 0, 0, 0.5], ["Sn", "2d", 0, 0.5, 0.75], ["O", "8g", 0.1382, 0.2847, 0.632]], "relaxed_in": "r²SCAN", "starting_structure": "a calculated one from the Alexandria database"}, "values": {"r²SCAN_gap_without_the_coupling_eV": 3.28, "r²SCAN_gap_with_the_coupling_eV": 3.26, "valence_top_at": "Γ", "conduction_bottom_at": "Γ", "valence_spin_splitting_meV": 0, "valence_spin_splitting_coefficient_α_eV_Å": "under 0.05", "conduction_spin_splitting_meV": 0, "conduction_spin_splitting_coefficient_α_eV_Å": "under 0.05"}, "ground_state": {"method": "r²SCAN", "program": "dft", "energy_above_hull_meV_per_atom": 58, "magnetic_order": "none"}, "notes_on_the_results": {"notes": ["Without the coupling, neither edge is a threefold level that lies clear of the other bands, so no split-off energy is given.", "Spins at the valence edge: the band's two branches lie within 1 meV of each other. Near Γ they have no splitting that is linear in k, or one with a coefficient under 0.05 eV Å.", "Spins at the conduction edge: the band's two branches lie within 1 meV of each other. Near Γ they have no splitting that is linear in k, or one with a coefficient under 0.05 eV Å."]}, "run_times": {"this_property": ["r²SCAN+SOC single point with band energies (8 atoms, 4×4×4 k-mesh, with a search for the band edges over many further k-points): 17 s on 16 vCPUs (Intel Xeon)."]}}